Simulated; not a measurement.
{"formula": "MgInBr3", "space_group": "Pnma", "property": "electric field gradients and quadrupole couplings", "method": {"name": "r²SCAN+rVV10", "program": "dft", "known_error": "In our tests on 74 crystals, 83 quadrupole couplings of various elements lay typically 10% from the measured ones, and within 25% four times in five, though small ones can be far off."}, "notes": ["The gradients are for atoms at rest. Vzz is the tensor's principal value of largest size. A coupling is the size of eQVzz/h, for the isotope's tabulated quadrupole moment Q (Stone, IAEA, INDC(NDS)-0833, 2021). A site's number counts its element's sites in the structure's order.", "Spin–orbit coupling is left out, which can move the gradients at and beside In. In our tests it moved some heavy elements' by next to nothing, and Bi's in Bi₂Se₃ by over half.", "The remaining notes are on the crystal's structure and ground state.", "The gap of a halide in r²SCAN+rVV10 is typically 25 to 35% too narrow, by our tests."], "caution": "Some of these results are doubtful; see the notes after them.", "values": {"sites": {"Mg": {"Vzz_1e21_V_per_m2": 0.29, "asymmetry": 0.87, "isotope": "25Mg", "quadrupole_coupling_size_MHz": 1.41, "highest_NQR_line_MHz": 0.381}, "In": {"Vzz_1e21_V_per_m2": -2.86, "asymmetry": 0.42, "isotope": "115In", "quadrupole_coupling_size_MHz": 53.5, "highest_NQR_line_MHz": 8.78}, "Br1": {"Vzz_1e21_V_per_m2": -3.57, "asymmetry": 0.35, "Vzz_axis": "at 47° to its shortest bond (to Mg)", "isotope": "79Br", "quadrupole_coupling_size_MHz": 26.7, "highest_NQR_line_MHz": 13.6}, "Br2": {"Vzz_1e21_V_per_m2": -8.89, "asymmetry": 0.52, "Vzz_axis": "at 82° to its shortest bond (to Mg)", "isotope": "79Br", "quadrupole_coupling_size_MHz": 66.3, "highest_NQR_line_MHz": 34.7}, "Br3": {"Vzz_1e21_V_per_m2": -7.45, "asymmetry": 0.49, "Vzz_axis": "along b", "isotope": "79Br", "quadrupole_coupling_size_MHz": 55.6, "highest_NQR_line_MHz": 28.9}}}, "structure": {"cell": {"a": 9.415, "b": 3.926, "c": 15.235}, "sites": [["Mg", "4c", 0.1612, 0.25, 0.0553], ["In", "4c", 0.4666, 0.25, 0.8248], ["Br", "4c", 0.0241, 0.25, 0.8982], ["Br", "4c", 0.1725, 0.25, 0.4977], ["Br", "4c", 0.2752, 0.25, 0.2108]], "relaxed_in": "r²SCAN+rVV10", "starting_structure": "a measured one from the Crystallography Open Database"}, "ground_state": {"method": "r²SCAN+rVV10", "program": "dft", "energy_above_hull_meV_per_atom": 4, "magnetic_order": "none"}, "notes_on_the_results": {"notes": ["By Löwdin's projections, Br1's p orbital along the axis of Vzz holds 1.90 electrons, and the two across it 1.88 each on average; Br2's p orbital along the axis of Vzz holds 1.88 electrons, and the two across it 1.86 each on average; Br3's p orbital along the axis of Vzz holds 1.85 electrons, and the two across it 1.82 each on average. These counts move charge from anions to cations, so they compare only between sites with like neighbours, and to about 0.03 electron. In our tests an imbalance of under 0.2 electron followed the gradient poorly.", "Where the asymmetry is near 1, Vzz's sign and axis say little."]}, "run_times": {"this_property": ["r²SCAN+rVV10 single point with electric field gradients (20 atoms, 72 k-points): 14 s on 16 vCPUs (AMD EPYC).", "r²SCAN+rVV10 single point (20 atoms, 72 k-points): 16 s on 16 vCPUs (AMD EPYC).", "Together these used 8.0 vCPU-minutes."]}}